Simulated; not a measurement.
{"formula": "LiTaO3", "space_group": "R3c", "property": "point defect", "of": {"defect": "Ti on Ta's site"}, "method": {"name": "r²SCAN supercell at one k-point, searched from several starting structures in PBEsol, relaxed in VASP, given its energies by single points in our DFT code, corrected for its size, and set against HSE06's band edges, with VASP's changes of energy in a larger supercell of 190 atoms", "program": "VASP 6.6.1 for the supercells' structures, with our DFT code for their energies, our DFT code for the band edges and the permittivity, and pydefect 0.10.1 for the correction", "known_error": "Twenty-four acceptors' levels were 0.26 eV from measured ones on average, and mostly too deep; formation energies were 0.5 eV off for Schottky and Frenkel pairs, nearly all in halides, and a like calculation of neutral oxygen vacancies was 0.8 eV off; those tests had no larger supercell, with which 21 acceptors' error fell from 0.22 to 0.16 eV. All those tests but the oxygen vacancies' had VASP's energies for the supercells, and not our DFT code's. The cells weren't relaxed again in our DFT code, which would usually change the energies only slightly. A capture's relaxation and emission peak are more sensitive to that."}, "notes": ["Charges from +3 to −2 were calculated, in a supercell of 80 atoms whose images lie 10.3 Å apart. There, at one mean-value k-point, away from Γ, VASP relaxed 30 defect structures with PBEsol, and then, with r²SCAN, the best at each charge that the defect held. A relaxation stops, often at its first step in the second functional, once it is predicted to gain under 4 meV more in the first or 8 meV in the second, and that gain is counted. One that runs out of steps may have up to 50 meV left. The size correction (after Kumagai and Oba) uses a static permittivity of 33 to 39 by axis.", "Where Ti has a partly filled d or f shell, its levels are less sure, since r²SCAN misplaces such a shell.", "The remaining notes are on the crystal's structure and ground state.", "In a wide-gap oxide of Ti, V, Nb, Ta, Mo or W, the gap in r²SCAN is typically 0 to 15% below the measured edge of absorption, by our tests.", "With spin–orbit coupling a gap in r²SCAN is usually too narrow, so it needn't be nearer the real one than the gap without."], "caution": "Some of these results are doubtful; see the notes after them.", "structure": {"cell": {"a": 5.136, "c": 13.8}, "sites": [["Li", "6a", 0, 0, 0], ["Ta", "6a", 0, 0, 0.2168], ["O", "18b", 0.0471, 0.3437, 0.2856]], "relaxed_in": "r²SCAN", "starting_structure": "a measured one from the Crystallography Open Database"}, "values": {"host_band_gap_eV": 5.38, "stable_charges": null, "transition_levels": [{"charges": "+3/+2", "above_valence_band_eV": 1.04, "below_conduction_band_eV": 4.35}, {"charges": "+2/+1", "above_valence_band_eV": null, "below_conduction_band_eV": null}, {"charges": "+1/-1", "above_valence_band_eV": null, "below_conduction_band_eV": null}, {"charges": "-1/-2", "above_valence_band_eV": 4.92, "below_conduction_band_eV": 0.46}], "formation_energy_with_fermi_level_at_valence_band_top_eV": {"+3": -1.65, "+2": -0.61, "+1": null, "0": 2.02, "-1": 3.03, "-2": 7.95}, "formation_energy_with_fermi_level_in_mid_gap_eV": 0.34, "growth_for_these_energies": {"favours_the_defect": "most", "chemical_potentials_from_elements_at_0_K_eV": {"Ti": -7.78, "Ta": -8.36}, "in_equilibrium_with": ["O₂ gas at 1000 K and 1 bar", "solid TiO₂ from the Materials Project", "solid Li₂TiO₃ from the Materials Project"]}, "unpaired_electrons": {"+3": 0, "+2": 1, "+1": 0, "-1": 0, "-2": 1}, "capture_of_a_carrier": {"charge_before": 0, "captures": "electron", "zero_phonon_line_eV": 4.38, "relaxation_energy_eV": null, "mean_phonon_energy_meV": null, "huang_rhys_factor": null, "classical_barrier_to_nonradiative_capture_eV": null, "emission_peak_if_radiative_eV": null, "emission_width_at_300_K_eV": null}}, "ground_state": {"method": "r²SCAN", "program": "our DFT code", "energy_above_hull_meV_per_atom": 0, "magnetic_order": "none"}, "notes_on_the_results": {"notes": ["Aligned by the mean electrostatic potential, HSE06's valence-band top lies 0.73 eV below r²SCAN's, and its conduction-band bottom 0.31 eV above r²SCAN's, whose gap is 4.35 eV with the supercell's settings. These values leave out spin–orbit coupling, which narrows the ground state's gap by 0.13 eV. Unless it is said below, a deep level stays put while those edges move, so its depth changes by that edge's shift.", "The formation energies and levels are from single points in our DFT code with r²SCAN, at the same k-point, on the structures that VASP relaxed: the perfect cell's and the defect's at charges of +3, +2, +1, 0, −1 and −2. The elements' energies are our DFT code's too, as the chemical potentials are. The structures, the spins, the orbitals that decide which states count, the changes in the larger supercell and the relaxation that follows a capture are VASP's. So are r²SCAN's own gap and band edges above, and the energy by which the perfect crystal traps a carrier, which therefore compares only roughly with the energies here.", "With r²SCAN, VASP also relaxed the states that are stable or nearly so in a larger supercell, of 190 atoms whose images lie 13.7 Å apart, and corrected them likewise. That changed their energies by +0.12 eV at +3, +0.01 eV at +2, −0.01 eV at +1, −0.01 eV at 0, 0.00 eV at −1 and +0.09 eV at −2. The results include those changes, while the structures, the relaxation that follows a capture and any other state's energy are the first cell's. Counting from the valence-band top, the first cell alone gave (+3/+2) at 1.14 eV; (+2/−1) at 1.22 eV; (−1/−2) at 4.83 eV. Not all of that is settled. A still larger cell might move (+3/+2) by up to as much again, either way.", "At a charge of −1, it has 6 O at 1.87 to 2.09 Å, where Ta had 6 O at 1.91 to 2.07 Å. At a charge of −2, with one unpaired electron and 65% of the atoms' spin on one Ti, it has 6 O at 1.93 to 2.08 Å, where Ta had 6 O at 1.91 to 2.07 Å. At a charge of +2, with one unpaired electron and 81% of the atoms' spin on two O, it has 6 O at 1.80 to 2.19 Å, where Ta had 6 O at 1.91 to 2.07 Å, and lies 0.4 Å off the site, and one O atom has moved 1.1 Å off its site. At a charge of +3, it has 5 O at 1.77 to 2.05 Å, where Ta had 6 O at 1.91 to 2.07 Å, and lies 0.6 Å off the site, and one O atom has moved 1.5 Å off its site.", "At a charge of 0 the defect can capture an electron from the conduction-band bottom, which frees 4.38 eV. The energy that the atoms then give to phonons is too sensitive to the small forces that were left on the initial structure, so it isn't given, and nor is what follows from it. Any error in HSE06's gap passes into these energies. This capture is at the level (0/−1), 1.01 eV above the valence-band top and 4.38 eV below the conduction-band bottom. That isn't among the levels above, since the state at a charge of 0 misses being stable by 0.20 eV where it comes nearest. In that state, with one unpaired electron and 67% of the atoms' spin on one O, it has 6 O at 1.86 to 2.08 Å, where Ta had 6 O at 1.91 to 2.07 Å. The electron is taken from its band's edge, though by this method it first traps itself in this crystal, by perhaps 0.17 eV, which would lower the zero-phonon line by as much.", "The closed shell at a charge of +1 came out unstable beside a stable open one, from whose structure it wasn't started. So a lower form or spin of it may have been missed, and its energy and levels aren't settled.", "These numbers aren't settled, and are only for information. The charges that came out stable are +3, +2, −1 and −2. With the Fermi level at the valence-band top, the formation energy came out at 0.73 eV at a charge of +1. Counted from the valence-band top, the runs put the level (+2/−1) at 1.21 eV.", "O₂ is taken as no richer than at 1000 K and 1 bar, and all else is at 0 K. With the Fermi level less than 0.55 eV above the valence-band top, or less than 2.35 eV below the conduction-band bottom, its energy is below zero, so it would form until it had pushed the Fermi level back.", "Its structure at a charge of +1 isn't described here, and may differ by bonds that are broken or made. This Ti has no valence electron left to give once the defect's charge is −1, so at +3 the further holes are on the host's atoms, some of which may have formed a new bond. Only the nearest neighbours are listed, so longer bonds may be left out. In such a compound of Ta, HSE06's gap may be too wide as well as too narrow, and the levels' depths err with it. The edges' error also passes into the formation energies of charged states, and of those with a shallow or localised carrier.", "The remaining notes are on the crystal's structure and ground state.", "Learned potentials relaxed some other structures of this formula and put them higher, and DFT didn't calculate them, so one may still be lower."]}, "run_times": {"this_property": ["Our DFT code, r²SCAN single point, 8 runs: from 4 s (10 atoms, 108 k-points) to 51 s (80 atoms, 1 k-point, spin-polarised) on 4 vCPUs (Intel Xeon), summing to 4.0 min.", "Our DFT code, HSE06 single point with band energies (10 atoms, 4×4×4 k-mesh, bands at 3 k-points): 14 s on 16 vCPUs (Intel Xeon).", "Our DFT code, r²SCAN single point with band energies (10 atoms, 6×6×6 k-mesh, bands at 4 k-points): 6 s on 4 vCPUs (AMD EPYC 9R45).", "Our DFT code, r²SCAN DFPT Γ-point phonons, permittivity and Born charges with their ground state (10 atoms, 108 k-points, 108-point k-mesh for the density and further k-points of its own for the field's response): 42 s on 4 vCPUs (Intel Xeon Platinum 8259CL).", "pydefect, finite-size charge corrections, 38 runs: 1 to 3 s each on 4 vCPUs, summing to 74 s.", "Its runs, timed or not, include those on the perfect crystal, and any on an element, but not those behind its hull of competing phases."]}}